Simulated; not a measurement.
{"formula": "PdAuF5", "space_group": "P-1", "property": "lattice thermal conductivity", "of": {"temperature_K": 300}, "method": {"name": "the phonons' Boltzmann equation with three-phonon, four-phonon and isotope scattering but none by spins, and wave-like tunnelling between branches, on forces from r²SCAN", "program": "The DFT code, phono3py 4.13 and FourPhonon 1.3, with our own scripts for the force constants", "known_error": "In our test of r²SCAN near 300 K on 7 crystals with such strongly damped phonons, it was typically a factor of 1.4 from the measured value, and mostly too low. None of those was a metal or a magnet, or held hydrogen."}, "notes": ["The crystal is taken as perfectly ordered, and any mixing of its elements on one kind of site, as in a solid solution, would usually lower the conductivity, and greatly if their masses differ widely.", "The conductivity is a mean over directions, for the perfect lattice as it is at 0 K, whether or not that survives to this temperature.", "The force constants were fitted to the forces in 100 randomly displaced supercells, with Born charges found by perturbation theory with PBEsol+U, on the crystal as relaxed in that, with a U of 3.5 eV on Pd.", "The forces are those of the antiferromagnetic state that was calculated, at 0 K. Heat that the spins carry is left out, and so is their scattering of phonons. That scattering would lower the lattice's part, above all where the spins are disordered. In our test at 300 K, MnF₂, MnO and MnTe, and NiO and Fe₂O₃ with a U, came out at 0.7 to 1.4 times their measured conductivities, but Cr₂O₃ at 3.4 times.", "The strongest bonds set the cubic forces' share, which says little of a loosely held atom.", "The carriers' medians are weighted by the heat that each mode carries, and that of the free path needn't be the product of the other two. These medians follow whichever modes still carry the heat, so more scattering can raise them.", "The carriers' speed along a direction is only its part that way, and the figures that name no direction are of the mean.", "Branches are counted from the lowest at each wavevector.", "The phonons' mesh has 1,573 wavevectors, and a listed mode's share of the heat is that of all its equivalent wavevectors together. The modes nearest Γ also stand for the longer waves that the mesh misses, so their shares, and those of the lowest frequencies, depend on the mesh. The four-phonon rates are sampled at random, so the lifetime and share of a mode that is scattered mostly that way can be far off.", "Tunnelling between branches is in the conductivity, and is left out of the shares of the heat and of the medians.", "An element's sites are numbered in the order in which the structure lists them.", "The heat capacity and the diffusivity too are the vibrations' alone.", "Wavevectors q are in the reciprocal axes of the conventional cell.", "The values leave out spin–orbit coupling.", "The remaining notes are on the crystal's structure and ground state.", "r²SCAN can choose the wrong magnetic order, or give one to a crystal that really has none."], "caution": "Some of these results are doubtful; see the notes after them.", "structure": {"cell": {"a": 4.147, "b": 5.016, "c": 5.571, "alpha": 91.38, "beta": 101.3, "gamma": 110.84}, "sites": [["Pd", "1a", 0, 0, 0], ["Au", "1g", 0, 0.5, 0.5], ["F", "1d", 0.5, 0, 0], ["F", "2i", 0.1455, 0.3907, 0.8242], ["F", "2i", 0.2005, 0.249, 0.3603]], "relaxed_in": "r²SCAN", "starting_structure": "a calculated one, made by putting other elements into a structure from the Materials Project or the Crystallography Open Database and relaxing it with the learned potential PET-OMat"}, "values": {"conductivity_W_per_m_K": 2.3, "conductivity_by_axis_W_per_m_K": {"a": 2.1, "b": 2.6, "c": 2.9}, "principal_conductivities_W_per_m_K": [1.2, 2.8, 3.0], "isotopically_pure_conductivity_W_per_m_K": 2.3, "conductivity_in_100_nm_grains_W_per_m_K": 2.1, "conductivity_by_axis_within_one_100_nm_grain_W_per_m_K": {"a": 1.9, "b": 2.3, "c": 2.5}, "frequency_below_which_heat_is_carried_in_100_nm_grains_cm-1": {"50%": 51, "90%": 202}, "percent_of_heat_by_the_lowest_three_branches_in_100_nm_grains": 70, "lattice_thermal_diffusivity_mm2_per_s": 0.99, "isochoric_heat_capacity_MJ_per_m3_K": 2.36, "heat_carriers": {"median_free_path_nm": 8.9, "median_speed_km_per_s": 2.1, "median_lifetime_ps": 4.1, "percent_of_heat_capacity_that_carries_half_the_heat": 2.6}, "heat_carriers_along_the_best_direction": {"median_speed_km_per_s": 1.8, "median_lifetime_ps": 4.7, "percent_of_heat_capacity_that_carries_half_the_heat": 1.2}, "heat_carriers_along_the_worst_direction": {"median_speed_km_per_s": 1.2, "median_lifetime_ps": 4.1, "percent_of_heat_capacity_that_carries_half_the_heat": 1.4}, "frequency_below_which_heat_is_carried_cm-1": {"50%": 46, "90%": 174}, "percent_of_heat_by_frequency_cm-1": {"0 to 50": 55, "50 to 100": 26, "100 to 150": 7, "150 to 200": 4, "200 to 250": 2, "250 to 300": 3, "over 300": 3}, "percent_of_heat_by_branch": {"1": 22, "2": 30, "3": 22, "4": 5, "5": 3, "6": 3, "7 to 21": 16}, "modes_that_carry_the_most_heat": [{"branch": 3, "at": "q = (0, 0, 1/11)", "equivalent_wavevectors": 2, "frequency_cm-1": 18, "speed_km_per_s": 3.7, "lifetime_ps": 33, "percent_of_heat": 1.8}, {"branch": 3, "at": "q = (0, 1/11, 0)", "equivalent_wavevectors": 2, "frequency_cm-1": 16, "speed_km_per_s": 2.9, "lifetime_ps": 36, "percent_of_heat": 1.5}, {"branch": 2, "at": "q = (0, 0, 1/11)", "equivalent_wavevectors": 2, "frequency_cm-1": 14, "speed_km_per_s": 2.9, "lifetime_ps": 42, "percent_of_heat": 1.4}, {"branch": 2, "at": "q = (0, 1/11, −2/11)", "equivalent_wavevectors": 2, "frequency_cm-1": 24, "speed_km_per_s": 3.3, "lifetime_ps": 23, "percent_of_heat": 0.8}, {"branch": 2, "at": "q = (1/13, −1/11, 0)", "equivalent_wavevectors": 2, "frequency_cm-1": 17, "speed_km_per_s": 2.5, "lifetime_ps": 24, "percent_of_heat": 0.8}, {"branch": 3, "at": "q = (0, 1/11, 1/11)", "equivalent_wavevectors": 2, "frequency_cm-1": 32, "speed_km_per_s": 3.9, "lifetime_ps": 12, "percent_of_heat": 0.7}, {"branch": 2, "at": "q = (1/13, 0, −1/11)", "equivalent_wavevectors": 2, "frequency_cm-1": 17, "speed_km_per_s": 2.5, "lifetime_ps": 23, "percent_of_heat": 0.7}, {"branch": 2, "at": "q = (1/13, 0, 1/11)", "equivalent_wavevectors": 2, "frequency_cm-1": 20, "speed_km_per_s": 3.0, "lifetime_ps": 19, "percent_of_heat": 0.6}], "heat_capacity_weighted_anharmonic_linewidth_percent_of_frequency": 7.0, "cubic_forces_at_classical_thermal_displacements_percent_of_harmonic": 21, "four_phonon_percent_of_heat_carrying_phonons_scattering": 24, "tunnelling_percent_of_conductivity": 14}, "ground_state": {"method": "r²SCAN", "program": "dft", "energy_above_hull_meV_per_atom": 27, "magnetic_order": "antiferromagnetic"}, "notes_on_the_results": {"notes": ["The direction of the lowest principal value lies 22° from the normal to b and c.", "The conductivity would be 34% higher without four-phonon scattering, and 3% lower in the relaxation-time approximation.", "Our own correction for the longest sound waves, which phono3py's mesh samples poorly, gives 6% of the conductivity.", "The grains' walls are taken to scatter every phonon. The conductivity in grains includes 0.33 W/(m K) of tunnelling, which was calculated again with the walls' scattering added to the modes' widths. The values by axis within one grain include tunnelling.", "Tunnelling isn't calculated again for the mean values without four-phonon scattering and with one isotope of each element, but is held at 0.33 W/(m K).", "By the fitted force constants, the lowest optical mode at Γ is 90 cm⁻¹, moving the atoms mostly along a, with 55% of its kinetic energy on Pd, 32% on Au and 13% on F (10% on F1); and the lowest mode of the waves that double the cell, at q = (1/2, 1/2, 1/2), is 21 cm⁻¹, with 100% of its kinetic energy on F (39% on F1 and 33% on F2). Under 40 cm⁻¹ the fit can be off by tens of cm⁻¹, and can hide a weak instability. A mode can be low because its atoms are heavy, so these shares needn't show which atom is held most loosely. But a separate calculation by frozen waves gave 16i cm⁻¹ for the lowest mode of the waves that double the cell. So at least one of the two calculations is off there, and the conductivity may be too.", "At 300 K its phonons are strongly damped. Heat then also shifts their frequencies, which is left out, and can change the value by a third or more.", "The fitted force constants give no imaginary phonon.", "Its harmonic spectrum, by frozen waves, leaves it unsettled whether any mode is imaginary. The lowest came out at 16i cm⁻¹ at q = (1/2, 1/2, 1/2).", "The remaining notes are on the crystal's structure and ground state.", "Without a U, the gap in r²SCAN of a compound with moments on an open d shell can be several times too narrow."]}, "run_times": {"this_property": ["Drawing of randomly displaced supercells: 2 s on 4 vCPUs (Intel Xeon).", "r²SCAN single point, 104 runs (spin-polarised): from 15 s (56 atoms, 2×2×2 k-mesh) to 68 s (70 atoms, 18 k-points) on 16 vCPUs (AMD EPYC), summing to 47 min.", "PBEsol+U single point (14 atoms, 48 k-points, spin-polarised): 12 s on 4 vCPUs (AMD EPYC).", "PBEsol+U single point (14 atoms, 192 k-points, spin-polarised): 12 s on 16 vCPUs (AMD EPYC).", "PBEsol+U relaxation (14 atoms, 96 k-points, spin-polarised, 7 steps): 20 s on 16 vCPUs (AMD EPYC).", "PBEsol+U single point with band energies, 2 runs (14 atoms, 192 k-points, spin-polarised): 11 s (bands at 59 k-points) and 22 s (bands at 189 k-points) on 16 vCPUs (AMD EPYC).", "PBEsol+U DFPT permittivity and Born charges with their ground state (14 atoms, 120 k-points, further k-points of its own for the field's response, spin-polarised): 81 s on 16 vCPUs (AMD EPYC).", "phono3py and FourPhonon, phonon Boltzmann transport with three-phonon scattering and randomly sampled four-phonon processes, after a fit of force constants to given forces (7 atoms, 1,573 three-phonon q-points): 8.3 min on 16 vCPUs (AMD EPYC).", "Together these used 15 vCPU-hours."]}}